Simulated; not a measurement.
{"formula": "SrCa3Au4", "space_group": "P4/mmm", "property": "orbital make-up of the electronic states", "method": {"name": "r²SCAN, with Löwdin's projections of the states", "program": "our DFT code", "known_error": "In our tests on 61 crystals, our DFT code and VASP agreed within 0.05 eV on a centre and 1 point on a share nine times in ten, but another choice of orbitals often changes a share by 10 to 60% of itself, and typically moves a centre by 0.1 eV, or by 0.3 for an early metal's d and 0.7 for a metal's p."}, "notes": ["Our DFT code projects the states on free atoms' orbitals, made orthogonal by Löwdin's method, and our own script averages over energy, so counts and shares are approximate.", "A shell's centre is the mean energy of the middle 80% of its filled states, over all its element's atoms, and its marks are the means around their 10% and 90% points. Its count includes its share of the bonds, so a formally empty shell has one too.", "Energies are from the Fermi level, and states are counted down to −12 eV. A shell may have gaps between its marks, so its centre is a mean and needn't be a level. Weight in a distant band can pull a mark far out, and the centre too.", "Densities of states are of both spins, and are converged to about 5%, except beside narrow peaks and in dips. Those at the Fermi level are averaged over about 0.1 eV, so beside a steep edge they take in its tail.", "The empty d shells of Sr and Ca are projected on for the shares, and not for the counts.", "The d shells of Sr and Ca are wide enough to take in part of the neighbours' states, so their weight at the Fermi level can be too high.", "These states are calculated without spin–orbit coupling, which would split Au 5d."], "caution": "Some of these results are doubtful; see the notes after them.", "values": {"filled_shells": {"Au 5d": {"electrons_per_atom": 9.9, "centre_eV": -4.7, "lower_mark_eV": -5.2, "upper_mark_eV": -4.1}}, "states_at_the_fermi_level_per_eV_per_atom": 0.67, "mean_states_per_eV_per_atom_in_ranges_from_the_fermi_level": {"−1.5 to 0 eV": 0.31, "−0.3 to 0 eV": 0.64, "0 to 0.3 eV": 0.69, "0 to 1.5 eV": 0.57}, "shares_at_the_fermi_level_percent": {"Ca 3d": 36, "Sr 4d": 17, "Au 5d": 4, "the rest": 43}, "states_at_the_fermi_level_per_eV_per_atom_of_its_element": {"Sr 4d": 0.9, "Ca 3d": 0.65, "Au 5d": 0.05}}, "structure": {"cell": {"a": 5.186, "c": 7.293}, "sites": [["Sr", "1a", 0, 0, 0], ["Ca", "1b", 0, 0, 0.5], ["Ca", "1c", 0.5, 0.5, 0], ["Ca", "1d", 0.5, 0.5, 0.5], ["Au", "4i", 0, 0.5, 0.2643]], "relaxed_in": "r²SCAN", "starting_structure": "a calculated one from the Alexandria database"}, "ground_state": {"method": "r²SCAN", "program": "our DFT code", "energy_above_hull_meV_per_atom": 54, "magnetic_order": "none"}, "notes_on_the_results": {"notes": ["Within 1.5 eV of the Fermi level the density of states, per eV and atom and averaged over about 0.1 eV, is highest (0.69) at −0.05 eV. Within 1.5 eV of the Fermi level it is lowest (0.11) at the lower end of that range.", "The rest of the states lies in shells that aren't named, such as most elements' outer s, or in no orbital, as between the atoms. At the Fermi level it is so large that the named shells are a poor description. Most metals' empty p shells aren't projected on, so their neighbours' counts and shares take in part of that weight."]}, "run_times": {"this_property": ["Our DFT code, r²SCAN single point with density of states, 2 runs (8 atoms, 245 k-points, 1,521-point k-mesh for the density of states): 16 to 17 s each on 16 vCPUs (AMD EPYC).", "Of these, the runs added for the analysis of the shells (methods run: r²SCAN) used 4.5 vCPU-minutes.", "Of these, the runs added for the analysis of the Fermi level (methods run: r²SCAN) used 4.3 vCPU-minutes.", "A calculation may also rest on runs that weren't added for it."]}}